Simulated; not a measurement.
{"step": "RhI2* → RhI* + I*", "face": "RhAl(110)", "about": "Part of a network of reactions for the thermal atomic layer deposition of RhAl on itself. The slab was cut from the crystal at rev-vdW-DF2's lattice (a = 2.990 Å), and is 6.4 Å thick, with its lowest 50% of atoms held and Al and Rh outermost. In rev-vdW-DF2 it had the lowest surface energy of 8 endings of 5 low-index faces that aren't polar, each in its smallest cell, at chemical potentials midway between those of the film's equilibria with its two neighbouring solids. In rev-vdW-DF2's tests of this slab with Cl, CO and an adatom, a finer k-mesh than the energies' moved an energy of adsorption by up to 0.04 eV (2.3%), a wider cell (where the site was the same) by 0.009 eV (0.5%), and more held layers by 0.06 eV (3.7%), where the percentages are of those energies' mean size.", "method": "Plane-wave PAW DFT in our DFT code. rev-vdW-DF2 made the structures and vibrations, from starts that learned potentials proposed, and r²SCAN+rVV10, optB88-vdW and RPBE are single points on those structures. optB88-vdW is close kin to rev-vdW-DF2, so their agreement shows little, and RPBE has no dispersion, so it binds large fragments too weakly. A star marks what is adsorbed. Each fragment is alone in its cell on a clean face, where a film that grows is crowded and rough. Energies are electronic, with no zero-point energy unless they say so. The slab is Al32Rh32, with its lowest 32 atoms held, in a cell of 1.01 nm² by 22.5 Å, with a dipole correction. Its k-mesh is 2×2 shifted for structures and 3×3 for energies, which are extrapolated from a Gaussian smearing of 0.2 eV. Each energy had a search for lower electronic states. rev-vdW-DF2's also tested for a magnet, and the other methods have spin only where it found one. Wavenumbers are with the slab held still, so by the reduced mass the stretch of a bond to one of its atoms is too low, by up to about half where that atom is much the lighter. Reactants and products are each at their lowest found, and apart, from runs that aren't among those timed here. Atoms count as bonded within 1.22 times the sum of their covalent radii plus 0.1 Å, and hollows of different stacking aren't told apart.", "search": "The learned potential PET-MAD began 18 scans and 40 guesses with the bonds half made, and refined the lowest, which it also tried at 24 other places. Another learned potential climbed from 32 copies of the lowest tops. DFT tried 3 of the lowest paths, and a lower one may exist. Moves between sites and conformers are taken to be faster than the step. One calculator jumped between all these structures, which is the likely cause of any warning on its trajectory's energy.", "known_errors": ["Against 15 barriers of small molecules on Ru, Rh, Ir and NiAl, derived from measurements (three are those of functionals that match molecular beams, one of them RPBE), the mean absolute error was 0.41 eV (46% of the mean size) in rev-vdW-DF2, 0.50 (55%) in r²SCAN+rVV10, 0.35 (39%) in optB88-vdW and 0.16 (18%) in RPBE. On average rev-vdW-DF2 put the 7 from the gas 0.56 eV (77%) too low, the 5 splittings on the surface 0.29 eV (31%) too low and the 3 recombinations 0.28 eV (22%) too high. In rev-vdW-DF2, 29 differences between them of over 0.2 eV (0.87 on average) were 58% off, and 86% had the right sign. So rev-vdW-DF2 missed our pass mark (0.2 eV and 25%, with differences under 50% off and 85% right in sign). RPBE met it. Trends between faces are barely tested. No measured case had a halogen, a precursor or a large ligand, or was on Mo or a silicide.", "In all 26 whole reactions that were checked against tabulated enthalpies (of metal halides, carbonyls and RuO₄), all four methods put the way from the gaseous precursor to the film too far uphill, by a mean 1.6 to 1.9 eV a molecule (47% to 57% of the mean size). Their spread doesn't show this error, and how it's shared among the steps is unknown.", "A random 162 steps were searched again on PET-MAD alone, about three times as hard and from another seed. In rev-vdW-DF2 its top was over 0.1 eV lower (about 14% of a typical barrier) in 24, and that much higher in 11. Only 10 of the lower ones were converged saddles that lead to the products, and those were at most 0.5 eV lower.", "As a test of the program alone, VASP made r²SCAN+rVV10 single points on the same structures for 1099 steps of smaller fragments without spin. Its barriers differed from our DFT code's by a mean 0.004 eV (0.6% of their mean size), and by at most 0.03."], "outcome": "The top is a saddle that was converged on DFT's forces, with a negative curvature along its mode. DFT relaxations from its two sides gave the structures before and after it. Those could stop at 0.05 eV/Å, so either may be a shelf and no true minimum.", "top_above_the_reactants_eV": {"rev-vdW-DF2": 0.55, "r²SCAN+rVV10": 0.58, "optB88-vdW": 0.49, "RPBE": 0.53, "range": "0.09 eV, 17% of their mean size (0.09 eV without RPBE)"}, "reaction_energy_eV": {"rev-vdW-DF2": 0.27, "r²SCAN+rVV10": 0.28, "optB88-vdW": 0.25, "RPBE": 0.19, "range": "0.09 eV, 36% of their mean size (0.03 eV without RPBE)", "signs": "agree"}, "rates": {"about": "By transition-state theory, at kT/h over the highest in free energy of the top and the two sides, with no tunnelling, diffusion or count of equivalent paths. Where two fragments meet, a constant is per site, and is to be multiplied by both coverages. The adsorbate's atoms vibrate harmonically on a rigid slab, with imaginary modes and those under 50 cm⁻¹ raised to that, which understates the entropy of what is loosely bound.", "°C": [200, 300, 400], "forward": {"rev-vdW-DF2_zero_point_change_to_the_top_eV": -0.01, "rev-vdW-DF2_prefactor_over_the_top_at_300_°C_per_s": "2.5e+12", "log10_rate_constant_per_s": {"rev-vdW-DF2": [6.6, 7.6, 8.4], "r²SCAN+rVV10": [6.3, 7.4, 8.1], "optB88-vdW": [7.2, 8.1, 8.8], "RPBE": [6.8, 7.8, 8.5], "range": [0.9, 0.7, 0.7], "range_without_RPBE": [0.9, 0.7, 0.7]}}, "backward": {"rev-vdW-DF2_zero_point_change_to_the_top_eV": 0.0, "rev-vdW-DF2_prefactor_over_the_top_at_300_°C_per_s": "1.6e+12", "log10_rate_constant_per_s": {"rev-vdW-DF2": [9.3, 9.8, 10.2], "r²SCAN+rVV10": [9.1, 9.6, 10.0], "optB88-vdW": [9.7, 10.1, 10.4], "RPBE": [8.7, 9.3, 9.7], "range": [1.0, 0.8, 0.7], "range_without_RPBE": [0.6, 0.5, 0.4]}}}, "in_rev-vdW-DF2": {"apart": {"RhI2*": "Rh to 2 Al and 2 Rh; I to 1 Al and 2 Rh (×2)", "RhI*": "Rh to 2 Al and 2 Rh; I to 2 Rh", "I*": "I to 1 Al and 2 Rh"}, "along_the_path": {"before": {"eV_against_the_top_on_the_structures_mesh": -0.51, "parting_Rh1–I2_Å": 2.65, "bonded": "Rh to 2 Al and 2 Rh; I to 1 Al and 2 Rh (×2)"}, "top": {"eV_against_the_top_on_the_structures_mesh": 0.0, "parting_Rh1–I2_Å": 3.45, "bonded": "Rh to 2 Al and 2 Rh; I to 1 Al and 1 Rh; I to 1 Al and 2 Rh"}, "after": {"eV_against_the_top_on_the_structures_mesh": -0.29, "parting_Rh1–I2_Å": 4.71, "bonded": "Rh to 2 Al and 2 Rh; I to 1 Al and 2 Rh; I to 2 Rh"}}, "at_the_top": {"bonds_to_the_slab_Å": {"Rh1–Al(s)": [2.29, 2.38], "Rh1–Rh(s)": [2.79, 2.83], "I2–Rh(s)": [2.71], "I2–Al(s)": [3.06], "I3–Rh(s)": [2.84, 2.85], "I3–Al(s)": [3.09]}, "own_bonds_Å": {"Rh1–I3": 2.72}, "bader_charge_e": -1.45, "bader_charges_e": {"Rh1": -0.93, "I2": -0.33, "I3": -0.19}, "work_function_eV": {"clean": 5.05, "with_it": 4.91}, "d_band_centre_of_the_bonded_atoms_when_clean_eV": -1.61, "largest_move_of_a_slab_atom_Å": 0.22, "wavenumbers_cm-1": "39i 37 52 62 90 114 118 139 181", "structure_Å": "Rh1 0.00 0.00 1.64; I2 -2.92 -1.67 2.41; I3 1.12 -2.39 2.30; Al(s) 1.03 1.44 0.06; Al(s) -0.86 -1.09 -0.18; Rh(s) 1.87 -1.09 -0.12; Rh(s) -1.63 1.44 -0.17; Al(s) -2.44 -3.51 0.01; Rh(s) -3.44 -1.02 -0.17; Al(s) 2.77 -3.55 -0.05; Rh(s) 0.15 -3.48 -0.15"}}, "run_times": ["a search for a fragment's poses with the learned potential PET-MAD (67 atoms): 185 s on 16 vCPUs (AMD EPYC).", "a search for a step's saddles with the learned potential PET-MAD (67 atoms): 329 s on 16 vCPUs (Intel Xeon).", "rev-vdW-DF2 search for a saddle and its ends in our DFT code, with the learned potential PET-MAD choosing the steps (67 atoms): 570 s on 16 vCPUs (AMD EPYC).", "rev-vdW-DF2 relaxation of a slab in our DFT code (64 atoms): 21 s on 16 vCPUs (AMD EPYC).", "rev-vdW-DF2 single point on a slab in our DFT code, with a search for lower electronic states, 3 runs (64 to 67 atoms): 12 to 490 s each on 16 vCPUs (AMD EPYC).", "r²SCAN+rVV10 single point on a slab in our DFT code, with a search for lower electronic states, 2 runs (64 to 67 atoms): 55 to 122 s each on 16 vCPUs (AMD EPYC).", "optB88-vdW single point on a slab in our DFT code, with a search for lower electronic states, 2 runs (64 to 67 atoms): 19 to 29 s each on 16 vCPUs (AMD EPYC).", "RPBE single point on a slab in our DFT code, with a search for lower electronic states, 2 runs (64 to 67 atoms): 16 to 38 s each on 16 vCPUs (AMD EPYC).", "searches for saddles and their ends with a learned potential, and not DFT (67 atoms): 14 s on one shared H100.", "rev-vdW-DF2 force constants of an adsorbate by finite differences in our DFT code (67 atoms): 199 s on 16 vCPUs (Intel Xeon)."]}